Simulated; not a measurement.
{"formula": "GaTiV3Se8", "space_group": "R3m", "property": "band gap and magnetic moments under pressure", "method": {"name": "r²SCAN, from cells of slightly less and more volume with the shape and atoms relaxed, at 0 K", "program": "dft", "known_error": "In our tests of r²SCAN on nine mostly stiff crystals without moments, the gap's dE/d ln V was on average 1.0 eV from the measured one and its dE/dP 7 meV per GPa, though a soft crystal's error per GPa can be many times that, and those tests say nothing of a magnet's slopes."}, "notes": ["The remaining notes are on the crystal's structure and ground state.", "r²SCAN can choose the wrong magnetic order, or give one to a crystal that really has none."], "caution": "The crystal's structure or ground state is in some doubt; see the notes after the results.", "values": {"gap_slope_with_pressure_meV_per_GPa": -33.7, "gap_slope_with_log_volume_eV": 2.04, "least_direct_gap_slope_with_log_volume_eV": 2.81, "log_moment_slope_with_log_volume": 0.24, "hydrostatic_bulk_modulus_GPa": 60.4}, "structure": {"cell": {"a": 7.308, "c": 18.057}, "sites": [["Ga", "3a", 0, 0, 0], ["Ti", "3a", 0, 0, 0.3906], ["V", "9b", 0.189, 0.811, 0.2038], ["Se", "3a", 0, 0, 0.1359], ["Se", "3a", 0, 0, 0.6275], ["Se", "9b", 0.1695, 0.8305, 0.4557], ["Se", "9b", 0.1789, 0.8211, 0.9524]], "relaxed_in": "r²SCAN", "starting_structure": "a guess, made by putting other elements into another crystal's structure, and relaxing or resizing it with learned potentials"}, "ground_state": {"method": "r²SCAN", "program": "dft", "energy_above_hull_meV_per_atom": 0, "band_gap_eV": 0.09, "magnetic_order": "ferromagnetic", "kind_of_order_is_decided_in_this_method": false}, "notes_on_the_results": {"notes": ["With 1% less and more volume (steps of 0.01 in ln V), and the shape and atoms relaxed, in the same magnetic order, the pressure changes by +0.62 and −0.59 GPa, which is a bulk modulus of 60.4 GPa. Each 1% of volume changes a by 0.34% and c by 0.33%.", "The r²SCAN gap changes by −21 meV when squeezed and by +20 meV when stretched, so dE/d ln V is 2.04 eV and dE/dP is −33.7 meV per GPa.", "The least direct gap changes by −29 meV when squeezed and by +28 meV when stretched, so its dE/d ln V is 2.81 eV and its dE/dP is −46.6 meV per GPa.", "The integral of the spin density's size, which is 0.61 μB per atom, changes by −0.24% when squeezed and by +0.24% when stretched, so d ln m/d ln V is 0.24. The net moment changes by −0.001 and +0.001 μB per formula unit.", "The remaining notes are on the crystal's structure and ground state.", "The magnetic order is undecided, since the lowest states are too close to rank with confidence.", "The gap depends on the order: in r²SCAN and on the same k-points, another state, with opposed spins and no net moment, has a gap of 0.67 eV.", "The Ti ions lie on a symmetry axis and, by a rough count from the net moment, may have their d level partly filled, and no run started from a Jahn–Teller distortion that alternates from ion to ion. So r²SCAN could have missed a gap that needs such a distortion, or an order of the orbitals or charges.", "Calculated moments can open a gap as narrow as this crystal's in one that is really a metal, as r²SCAN's do in TaSe₂, though a real gap may also be wider."]}, "run_times": {"this_property": ["r²SCAN relaxation in a fixed cell, 5 runs (13 atoms, 7×7×7 k-mesh, spin-polarised): from 36 s (1 step) to 3.0 min (6 steps) on 16 vCPUs (Intel Xeon), summing to 8.1 min.", "r²SCAN single point with band energies, 3 runs (13 atoms, 7×7×7 k-mesh, spin-polarised): from 32 s (bands at 103 k-points) to 40 s (bands at 62 k-points) on 16 vCPUs, summing to 1.9 min.", "Together these used 2.7 vCPU-hours."]}}